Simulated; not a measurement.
{"formula": "Y2(SO4)3", "space_group": "R-3c", "property": "dielectric response", "method": {"name": "r²SCAN perturbation theory, at 0 K", "program": "dft", "known_error": "In our tests against measurements, in r²SCAN, electronic permittivities of main-group and closed-shell compounds were typically 4% too high (65 crystals), and static ones under 20 were 4% off (85, mostly measured at room temperature)."}, "notes": ["The indices and the reflectance, at normal incidence, hold well below the gap and above the vibrations, and the polarisability is by Clausius and Mossotti's relation. A single permittivity is a mean over directions, and the single index and the reflectance follow from the mean electronic permittivity. The principal indices are listed lowest first, and the birefringence is their spread.", "Tensors have x along a and y in the plane of a and b, and a Born tensor is that of the atom at its site's listed position, with a row for each direction of the field. An element's sites are numbered in the structure's order.", "The listed frequencies are harmonic, at Γ and transverse, with each degenerate set given once. Stability away from Γ wasn't calculated.", "The remaining notes are on the crystal's structure and ground state.", "The gap in r²SCAN is typically 20 to 30% too narrow, by our tests."], "caution": "Some of these results are doubtful; see the notes after them.", "values": {"static_permittivity": 5.83, "electronic_permittivity": 2.32, "ionic_permittivity": 3.51, "refractive_index": 1.52, "principal_refractive_indices": [1.512, 1.529, 1.529], "birefringence": 0.017, "reflectance_below_the_gap": 0.043, "electronic_polarisability_Å3_per_formula_unit": 21.2, "static_permittivity_tensor": [[5.9, 0, 0], [0, 5.9, 0], [0, 0, 5.7]], "electronic_permittivity_tensor": [[2.34, 0, 0], [0, 2.34, 0], [0, 0, 2.29]], "born_charges_e": [{"site": "Y", "mean": 4.19, "tensor": [[4.24, -0.1, 0], [0.1, 4.24, 0], [0, 0, 4.09]]}, {"site": "S", "mean": 4.07, "tensor": [[4.37, 0, 0], [0, 3.95, -0.29], [0, -0.86, 3.89]]}, {"site": "O1", "mean": -1.67, "tensor": [[-1.26, 0.51, 0.59], [0.52, -1.67, -0.95], [0.5, -0.9, -2.07]]}, {"site": "O2", "mean": -1.76, "tensor": [[-1.23, 0.73, 0.31], [0.78, -2.82, -0.71], [0.46, -0.89, -1.24]]}], "infrared_active_frequencies_cm-1": [65, 92, 112, 115, 125, 146, 153, 195, 223, 255, 260, 421, 435, 599, 600, 609, 646, 655, 1072, 1110, 1117, 1117, 1133, 1237], "permittivity_that_each_adds": [0.0, 0.02, 0.19, 0.12, 0.1, 0.08, 0.16, 0.15, 0.0, 1.43, 0.64, 0.01, 0.0, 0.01, 0.0, 0.01, 0.01, 0.0, 0.0, 0.01, 0.38, 0.16, 0.0, 0.01], "other_optical_frequencies_cm-1": [28, 29, 78, 82, 89, 90, 99, 102, 107, 123, 132, 185, 212, 228, 228, 251, 252, 267, 273, 432, 436, 437, 440, 440, 443, 603, 607, 615, 617, 618, 647, 657, 1072, 1073, 1081, 1112, 1118, 1131, 1131, 1135, 1260, 1264], "highest_polar_longitudinal_frequency_cm-1": 1273}, "structure": {"cell": {"a": 9.215, "c": 23.733}, "sites": [["Y", "12c", 0, 0, 0.1433], ["S", "18e", 0.2844, 0, 0.25], ["O", "36f", 0.0278, 0.207, 0.2], ["O", "36f", 0.0308, 0.2158, 0.908]], "relaxed_in": "r²SCAN", "starting_structure": "a calculated one from the Materials Cloud three-dimensional crystals database, as copied in the data set Massive Atomic Diversity"}, "ground_state": {"method": "r²SCAN", "program": "dft", "energy_above_hull_meV_per_atom": 0, "magnetic_order": "none"}, "notes_on_the_results": {"notes": ["Of the 3.51 that the ions add to the mean permittivity, 1.43 comes from the vibration at 255 cm⁻¹ (kinetic energy 50% O and 44% Y), 0.64 from that at 260 cm⁻¹ (54% O and 40% Y) and 0.38 from that at 1117 cm⁻¹ (57% O and 43% S). The lowest vibration that adds 0.1 or more is at 112 cm⁻¹ (60% O, 21% S and 20% Y), and adds 0.19. The polar vibrations' mean frequency, weighted by what each adds and taken over inverse squares, is 212 cm⁻¹.", "The lowest optical vibration's kinetic energy is 99% O, and the highest one's 59% O and 41% S.", "The lowest vibration at Γ, at 28 cm⁻¹, is too near zero to tell whether the crystal would distort.", "The structure's symmetry forbids piezoelectricity."]}, "run_times": {"this_property": ["r²SCAN DFPT Γ-point phonons, permittivity and Born charges with their ground state (34 atoms, 16 k-points, further k-points of its own for the field's response): 75 s on 16 vCPUs (AMD EPYC)."]}}